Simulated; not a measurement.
{"formula": "Mo3CrGa2C2", "space_group": "P3m1", "property": "magnetic ordering temperature, exchange couplings and magnons", "method": {"name": "r²SCAN linear response, with a classical Monte Carlo", "program": "The DFT code and UppASD 6.0.2"}, "notes": ["The spins are turned slightly, with all the electrons free to relax, and the energy is mapped on E = −Σ J e·e over pairs of unit vectors, so a positive J favours parallel spins.", "The Curie–Weiss temperature is much rougher than an ordering temperature, and can have the wrong sign where couplings compete.", "A coupling's neighbours are the number of such pairs that an atom of its first site has, on average.", "An element's sites are numbered as they come in the structure.", "The remaining notes are on the crystal's structure and ground state.", "r²SCAN puts the magnetic metals Cr, Fe and Co too low in energy beside many of their compounds, so one that has been made can seem unstable, most of all where that element is among its competing phases.", "r²SCAN can give a metal moments that are too large, or that the real one lacks, and can choose the wrong order."], "caution": "Some of these results are doubtful; see the notes after them.", "values": {"curie_temperature_K": 396, "mean_field_temperature_K": 847, "curie_weiss_temperature_K": 847, "model_keeps_the_order": true, "magnon_bandwidth_meV": 307, "spin_wave_stiffness_meV_Å2": 202, "exchange_stiffness_pJ_per_m": 1.9, "mean_spins_with_what_they_induce_μB": {"Cr": 2.41}, "chief_couplings": [{"pair": "Cr–Cr", "distance_Å": 3.03, "neighbours": 6, "J_meV": 43.4}, {"pair": "Cr–Cr", "distance_Å": 5.25, "neighbours": 6, "J_meV": -1.3}, {"pair": "Cr–Cr", "distance_Å": 6.06, "neighbours": 6, "J_meV": -9.2}, {"pair": "Cr–Cr", "distance_Å": 8.01, "neighbours": 12, "J_meV": 0.9}, {"pair": "Cr–Cr", "distance_Å": 13.36, "neighbours": 12, "J_meV": 0.14}]}, "structure": {"cell": {"a": 3.029, "c": 13.014}, "sites": [["Mo", "1a", 0, 0, 0], ["Mo", "1a", 0, 0, 0.3229], ["Mo", "1b", "1/3", "2/3", 0.505], ["Cr", "1b", "1/3", "2/3", 0.83], ["Ga", "1a", 0, 0, 0.6688], ["Ga", "1b", "1/3", "2/3", 0.1615], ["C", "1c", "2/3", "1/3", 0.4145], ["C", "1c", "2/3", "1/3", 0.906]], "relaxed_in": "r²SCAN", "starting_structure": "a calculated one from the Open Quantum Materials Database"}, "ground_state": {"method": "r²SCAN", "program": "dft", "energy_above_hull_meV_per_atom": 23, "magnetic_order": "ferromagnetic", "kind_of_order_is_decided_in_this_method": false}, "notes_on_the_results": {"notes": ["In this calculation it is a metal. The moment on Mo1 (0.10 μB) counts as induced, and not as a spin. Induced moments are by Hirshfeld's partitioning.", "All of one atom's couplings add up to: Cr +219 meV. The model fades them out between 12 and 24 Å, and each sum is of the faded ones, though the chief couplings are given whole.", "In the model this order is stable against every small turn, so no spiral, canting or other order lies lower.", "In one direction its order has next to no stiffness, since its layers or chains are hardly coupled or since couplings cancel, and a lone layer or chain of such spins never quite orders. So the Monte Carlo's figure is only an estimate: the temperature at which the order spreads across the finite sample that was simulated, or across one of its layers. Whether and where the real crystal orders would depend on its anisotropy and on quantum fluctuations, which are left out.", "The magnons are from linear spin-wave theory without anisotropy. Their stiffness is the geometric mean of three principal values that run from 67 to 350 meV Å². The higher magnons would be broadened by the electrons' spin flips.", "The response is on a k-mesh of 972 points, with a smearing of 0.1 eV.", "A metal's distant couplings converge slowly. In our test on 142 metals of up to 16 atoms, by the force theorem, a k-mesh 1.5 times as fine, with the couplings faded out by 36 Å, changed the mean-field temperature by a median 1%. It changed those stiffnesses and magnon speeds that we would give as values by a median 3%, and one in ten by over 14%, and it reversed the order's stability against small turns in 9 of the metals.", "The remaining notes are on the crystal's structure and ground state.", "The magnetic order is undecided, since the lowest states are too close to rank with confidence."]}, "run_times": {"this_property": ["r²SCAN single point (8 atoms, 162 k-points, spin-polarised, light settings): 12 s on 4 vCPUs (Intel Xeon).", "r²SCAN single point with exchange couplings (8 atoms, 972 k-points, spin-polarised): 11 min on 8 vCPUs (Intel Xeon).", "UppASD, classical Heisenberg Monte Carlo temperature scan with the model's ground state and spin waves (1 spin and 274 couplings per cell, supercells of some thousands of spins): 10 min on 2 vCPUs (AMD EPYC).", "Together these used 1.8 vCPU-hours."]}}